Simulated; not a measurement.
{"formula": "Ba3SrTi4O12", "space_group": "I4mm", "property": "infrared spectrum", "method": {"name": "r²SCAN, from the harmonic vibrations at Γ and the Born charges", "program": "dft", "known_error": "In our tests of r²SCAN on 200 measured infrared and Raman lines of 41 crystals, half of the frequencies were within 1.6% and nine in ten within 7%, soft ones worst, but no intensity was compared with a measurement."}, "notes": ["By symmetry, the optical modes are 7B1 + 6B2, seen in Raman spectra alone; 10A1 + 15E, seen in both Raman and infrared spectra; and 4A2, seen in neither.", "Only a few kinds of bond are examined in naming a mode's motion, so it may also stretch others.", "The lines are at their harmonic, transverse frequencies, and a negative one is imaginary. Stability away from Γ wasn't calculated. Intensities are areas, averaged over directions and for a mole of the formula as it's written. A relative one has the largest as 100, and is null where symmetry forbids the line. Brackets give the direction of the field that is absorbed. Only the main shares of the kinetic energy are given.", "The remaining notes are on the crystal's structure and ground state.", "The gap in r²SCAN is typically 20 to 30% too narrow, by our tests."], "caution": "Some of these results are doubtful; see the notes after them.", "values": {"infrared_active_lines": 25, "strongest_line_cm-1": null, "as_calculated_for_the_unstable_structure": {"strongest_line_cm-1": null, "its_intensity_km_per_mol": null, "total_intensity_km_per_mol": 36397, "highest_polar_longitudinal_frequency_cm-1": 768, "lines": [{"frequency_cm-1": -106, "symmetry": "E (⊥ c)", "relative_intensity": 100, "raman_active": true, "kinetic_energy": "O 55%, Ti 44%", "motion": "stretches Ti–O"}, {"frequency_cm-1": -34, "symmetry": "B2", "relative_intensity": null, "raman_active": true, "kinetic_energy": "Ti 95%", "motion": "stretches Ti–O"}, {"frequency_cm-1": 53, "symmetry": "A2", "relative_intensity": null, "raman_active": false, "kinetic_energy": "Ti 93%", "motion": "stretches Ti–O"}, {"frequency_cm-1": 94, "symmetry": "A1 (∥ c)", "relative_intensity": 0, "raman_active": true, "kinetic_energy": "Sr 82%"}, {"frequency_cm-1": 106, "symmetry": "E (⊥ c)", "relative_intensity": 0, "raman_active": true, "kinetic_energy": "Sr 61%, Ba 33%"}, {"frequency_cm-1": 106, "symmetry": "B1", "relative_intensity": null, "raman_active": true, "kinetic_energy": "Ba 91%"}, {"frequency_cm-1": 107, "symmetry": "A1 (∥ c)", "relative_intensity": 0, "raman_active": true, "kinetic_energy": "Ba 96%"}, {"frequency_cm-1": 109, "symmetry": "E (⊥ c)", "relative_intensity": 0, "raman_active": true, "kinetic_energy": "Ba 88%"}, {"frequency_cm-1": 113, "symmetry": "E (⊥ c)", "relative_intensity": 0, "raman_active": true, "kinetic_energy": "Ba 76%, Sr 17%"}, {"frequency_cm-1": 164, "symmetry": "A1 (∥ c)", "relative_intensity": 4, "raman_active": true, "kinetic_energy": "O 42%, Ba 34%, Ti 19%"}, {"frequency_cm-1": 169, "symmetry": "A1 (∥ c)", "relative_intensity": 0, "raman_active": true, "kinetic_energy": "O 91%"}, {"frequency_cm-1": 170, "symmetry": "B1", "relative_intensity": null, "raman_active": true, "kinetic_energy": "O 99%"}, {"frequency_cm-1": 170, "symmetry": "E (⊥ c)", "relative_intensity": 2, "raman_active": true, "kinetic_energy": "Ba 36%, Ti 32%, O 26%"}, {"frequency_cm-1": 210, "symmetry": "B1", "relative_intensity": null, "raman_active": true, "kinetic_energy": "O 99%"}, {"frequency_cm-1": 241, "symmetry": "E (⊥ c)", "relative_intensity": 0, "raman_active": true, "kinetic_energy": "O 54%, Ti 33%"}, {"frequency_cm-1": 248, "symmetry": "B2", "relative_intensity": null, "raman_active": true, "kinetic_energy": "Ti 94%"}, {"frequency_cm-1": 272, "symmetry": "E (⊥ c)", "relative_intensity": 0, "raman_active": true, "kinetic_energy": "O 78%, Ti 18%"}, {"frequency_cm-1": 274, "symmetry": "B1", "relative_intensity": null, "raman_active": true, "kinetic_energy": "O 84%"}, {"frequency_cm-1": 293, "symmetry": "A1 (∥ c)", "relative_intensity": 0, "raman_active": true, "kinetic_energy": "O 69%, Ti 29%"}, {"frequency_cm-1": 296, "symmetry": "B1", "relative_intensity": null, "raman_active": true, "kinetic_energy": "O 90%"}, {"frequency_cm-1": 300, "symmetry": "E (⊥ c)", "relative_intensity": 0, "raman_active": true, "kinetic_energy": "O 95%"}, {"frequency_cm-1": 326, "symmetry": "B2", "relative_intensity": null, "raman_active": true, "kinetic_energy": "O 100%"}, {"frequency_cm-1": 332, "symmetry": "A1 (∥ c)", "relative_intensity": 24, "raman_active": true, "kinetic_energy": "Ti 56%, O 43%"}, {"frequency_cm-1": 340, "symmetry": "E (⊥ c)", "relative_intensity": 0, "raman_active": true, "kinetic_energy": "O 96%"}, {"frequency_cm-1": 346, "symmetry": "A2", "relative_intensity": null, "raman_active": false, "kinetic_energy": "O 98%"}, {"frequency_cm-1": 357, "symmetry": "E (⊥ c)", "relative_intensity": 0, "raman_active": true, "kinetic_energy": "O 98%"}, {"frequency_cm-1": 367, "symmetry": "E (⊥ c)", "relative_intensity": 0, "raman_active": true, "kinetic_energy": "O 84%"}, {"frequency_cm-1": 377, "symmetry": "A2", "relative_intensity": null, "raman_active": false, "kinetic_energy": "O 95%", "motion": "stretches Ti–O"}, {"frequency_cm-1": 389, "symmetry": "B2", "relative_intensity": null, "raman_active": true, "kinetic_energy": "O 95%", "motion": "stretches Ti–O"}, {"frequency_cm-1": 414, "symmetry": "A2", "relative_intensity": null, "raman_active": false, "kinetic_energy": "O 100%", "motion": "stretches Ti–O"}, {"frequency_cm-1": 452, "symmetry": "B1", "relative_intensity": null, "raman_active": true, "kinetic_energy": "Ti 65%, O 32%"}, {"frequency_cm-1": 453, "symmetry": "E (⊥ c)", "relative_intensity": 0, "raman_active": true, "kinetic_energy": "Ti 69%, O 28%"}, {"frequency_cm-1": 457, "symmetry": "A1 (∥ c)", "relative_intensity": 0, "raman_active": true, "kinetic_energy": "O 69%, Ti 30%"}, {"frequency_cm-1": 469, "symmetry": "A1 (∥ c)", "relative_intensity": 0, "raman_active": true, "kinetic_energy": "O 65%, Ti 33%"}, {"frequency_cm-1": 475, "symmetry": "B1", "relative_intensity": null, "raman_active": true, "kinetic_energy": "O 93%"}, {"frequency_cm-1": 479, "symmetry": "A1 (∥ c)", "relative_intensity": 0, "raman_active": true, "kinetic_energy": "O 98%"}, {"frequency_cm-1": 484, "symmetry": "E (⊥ c)", "relative_intensity": 5, "raman_active": true, "kinetic_energy": "O 97%", "motion": "stretches Ti–O"}, {"frequency_cm-1": 497, "symmetry": "B2", "relative_intensity": null, "raman_active": true, "kinetic_energy": "O 94%", "motion": "stretches Ti–O"}, {"frequency_cm-1": 545, "symmetry": "A1 (∥ c)", "relative_intensity": 10, "raman_active": true, "kinetic_energy": "O 98%", "motion": "stretches Ti–O"}, {"frequency_cm-1": 559, "symmetry": "E (⊥ c)", "relative_intensity": 0, "raman_active": true, "kinetic_energy": "O 69%, Ti 30%", "motion": "stretches Ti–O"}, {"frequency_cm-1": 742, "symmetry": "B2", "relative_intensity": null, "raman_active": true, "kinetic_energy": "O 100%", "motion": "stretches Ti–O"}, {"frequency_cm-1": 768, "symmetry": "E (⊥ c)", "relative_intensity": 0, "raman_active": true, "kinetic_energy": "O 92%", "motion": "stretches Ti–O"}]}}, "structure": {"cell": {"a": 7.912, "c": 8.123}, "sites": [["Ba", "2a", 0, 0, 0], ["Ba", "4b", 0, 0.5, 0.0006], ["Sr", "2a", 0, 0, 0.5089], ["Ti", "8c", 0.2492, 0.2492, 0.2591], ["O", "8c", 0.2466, 0.2466, 0.4848], ["O", "8d", 0.2476, 0, 0.7399], ["O", "8d", 0.2492, 0, 0.2408]], "relaxed_in": "r²SCAN", "starting_structure": "an ordered model of a disordered alloy, made by putting other elements into a structure from the Materials Project or the Crystallography Open Database and relaxing it with the learned potential PET-OMat"}, "ground_state": {"method": "r²SCAN", "program": "dft", "energy_above_hull_meV_per_atom": 6, "magnetic_order": "none"}, "notes_on_the_results": {"notes": ["The mode at 106i cm⁻¹ would give the strongest line if its frequency were real. No line or strength counts as a value, since the structure is unstable.", "The Born charges, as means over directions and each element's atoms, are 2.74 for Ba, 2.57 for Sr, 6.43 for Ti and −3.05 for O. A line's dipole needn't follow from the mean Born charges, since their principal values run from −5.55 to −1.87 for O.", "An imaginary frequency means that in r²SCAN the crystal would distort along that vibration. Moving the atoms along the vibration at 106i cm⁻¹ would lower the space group to Cm, or further, depending on how its components are combined."]}, "run_times": {"this_property": ["r²SCAN DFPT Γ-point phonons, permittivity and Born charges with their ground state (20 atoms, 4×4×4 k-mesh, further k-points of its own for the field's response): 53 s on 16 vCPUs (AMD EPYC)."]}}